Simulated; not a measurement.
{"formula": "Rb2PdBr3Cl", "space_group": "Amm2", "property": "relaxed structure and formation energy", "method": {"name": "r²SCAN+rVV10", "program": "dft"}, "notes": ["A learned potential took the relaxation's first steps, and DFT finished it. No distortion of lower symmetry was looked for, except any that an order of spins or orbitals brings, so the crystal may be unstable against one.", "The hull is built from a list of measured and predicted phases of these elements, in the same method. Most of those were relaxed by a learned potential and then loosely by DFT, which in a few left the potential's cell as it was.", "In our tests the cohesive energies of 22 transition metals missed by 0.4 eV per atom on average, and a compound carries its elements' errors in proportion.", "A label such as Br1 counts that element's sites, in the structure's order.", "The formation energy is relative to bcc Rb, fcc Pd (ferromagnetic in r²SCAN+rVV10, unlike the real metal; the moments lower that metal by about 10 meV per Pd atom), solid Br₂ and Cl₂ molecules.", "Our list of phases has no other structure of this formula, so none was compared.", "In our tests on compounds of Rh, Ir, Pd, Pt or Au with oxygen or a halogen, the gap in r²SCAN+rVV10 was typically 30 to 50% narrower than HSE06's, which may itself be too wide."], "values": {"formation_energy_eV_per_atom": -1.418, "energy_above_hull_meV_per_atom": 1, "cohesive_energy_eV_per_atom": 3.11, "band_gap_eV": 1.52, "gap_is_direct": true, "least_direct_gap_eV": 1.52, "density_g_per_cm3": 3.79, "volume_Å3_per_atom": 34.62, "magnetic_order": "none", "dimensions_of_bonding": 3, "is_polar": true, "nearest_neighbours_Å": {"Pd–Cl": 2.34, "Pd–Br": 2.44, "Rb–Cl": 3.31}, "neighbours": {"Rb": "2 Cl at 3.31 Å and 6 Br (2 at 3.47 and 4 at 3.48 Å) [distorted RbCl₂Br₆ cube]", "Pd": "1 Cl at 2.34 Å and 3 Br (1 at 2.44 and 2 at 2.46 Å) [PdClBr₃ square]", "Br1": "1 Pd at 2.44 Å and 4 Rb at 3.47 Å", "Br2": "1 Pd at 2.46 Å and 4 Rb at 3.48 Å", "Cl": "1 Pd at 2.34 Å and 4 Rb at 3.31 Å"}, "lowest_mixture_of_other_formulas": [{"formula": "Rb2PdBr4", "space_group": "P4/mmm", "share_of_atoms": 0.5, "formation_energy_eV_per_atom": -1.334, "structure_is_by_analogy": true}, {"formula": "Rb2PdBr2Cl2", "space_group": "Cmmm", "share_of_atoms": 0.5, "formation_energy_eV_per_atom": -1.502, "structure_is_from": "OQMD"}], "energy_above_that_mixture_meV_per_atom": 1}, "structure": {"cell": {"a": 4.406, "b": 10.229, "c": 10.753}, "sites": [["Rb", "4d", 0, 0.2395, 0], ["Pd", "2b", 0.5, 0, 0.2503], ["Br", "2b", 0.5, 0, 0.4773], ["Br", "4e", 0.5, 0.2404, 0.2501], ["Cl", "2b", 0.5, 0, 0.0329]], "relaxed_in": "r²SCAN+rVV10", "before_relaxation": {"source": "a calculated one from the Open Quantum Materials Database", "space_group": "Amm2", "cell": {"a": 4.568, "b": 10.618, "c": 10.904}, "sites": [["Rb", "4d", 0, 0.2407, 0], ["Pd", "2b", 0.5, 0, 0.2493], ["Br", "2b", 0.5, 0, 0.4753], ["Br", "4e", 0.5, 0.2326, 0.2495], ["Cl", "2b", 0.5, 0, 0.0333]]}}, "notes_on_the_results": {"notes": ["The relaxed crystal is itself among the listed phases, one from OQMD.", "No moments survive from a start with parallel spins.", "The band gap is direct, at the zone-boundary point k = (0, 0, 1). Here k is in the reciprocal axes of the conventional cell."], "on_the_method": {"known_error": "On compounds with a large volume per atom in our tests, it missed measured formation enthalpies by 0.06 eV per atom and volumes by 1.7% on average. Its competing phases and elements may have used any of our builds. Put on one zero, their energies agreed within 0.13 meV per atom in nine of ten, but about one magnetic run in fifty ended in another state."}}, "run_times": {"relaxation_and_ground_state": ["The learned potential PET-MAD, first guess at the structure, which DFT may not use (7 atoms): 10 s on 4 vCPUs (Intel Xeon).", "r²SCAN+rVV10 single point, 2 runs (7 atoms): 8 s (168 k-points) and 9 s (45 k-points, spin-polarised) on 4 vCPUs (AMD EPYC).", "r²SCAN+rVV10 relaxation (7 atoms, 45 k-points, 6 steps): 10 s on 4 vCPUs (AMD EPYC).", "r²SCAN+rVV10 single point with band energies, 2 runs (7 atoms, 45 k-points): 6 s (bands at 10 k-points) and 10 s (bands at 59 k-points) on 4 vCPUs (AMD EPYC).", "Together these used 3.5 vCPU-minutes."]}}